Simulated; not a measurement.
{"formula": "Hf2RuGa2", "space_group": "P4/mbm", "property": "a calculation that gave no result", "of": {"calculation": "magnetocrystalline anisotropy", "settings": {"functional": "r2SCAN", "self-consistent": false}}, "method": {"name": "magnetocrystalline anisotropy, for the crystal as relaxed in r²SCAN", "program": "dft"}, "notes": ["The remaining notes are on the crystal's structure and ground state.", "The magnetic orders were compared without spin–orbit coupling, which is strong on Ru, and can change which is lowest."], "caution": "The crystal's structure or ground state is in some doubt; see the notes after the results.", "structure": {"cell": {"a": 6.69, "c": 3.792}, "sites": [["Hf", "4g", 0.1735, 0.6735, 0], ["Ru", "2b", 0, 0, 0.5], ["Ga", "4h", 0.3692, 0.8692, 0.5]], "relaxed_in": "r²SCAN", "starting_structure": "a calculated one from the Alexandria database"}, "ground_state": {"method": "r²SCAN", "program": "dft", "energy_above_hull_meV_per_atom": 45, "magnetic_order": "ferromagnetic", "kind_of_order_is_decided_in_this_method": false}, "notes_on_the_results": {"notes": ["The anisotropy is not settled, since the spins' response to spin–orbit coupling could not be solved.", "The remaining notes are on the crystal's structure and ground state.", "The magnetic order is undecided, since the lowest states are too close to rank with confidence. DFT often gives a metal weak moments that the real one lacks, so this one's may not be real."]}, "run_times": {"this_calculation": ["r²SCAN single point with force-theorem magnetic anisotropy, stopped by an error (10 atoms, 250 k-points, spin-polarised): 39 s on 16 vCPUs (Intel Xeon)."]}}